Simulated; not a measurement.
{"material": "amorphous SiO₂/largely crystalline HfO₂ with an oxide layer of 75% Rb and 25% Ti", "family": "dipole layers between amorphous silica and largely crystalline hafnia", "design": {"dopant": "Ti", "codopant": "Rb", "share": 75}, "added_cations_1e14_per_cm2": {"Rb": 5.44, "Ti": 1.81}, "method": "Learned potentials made this structure. NEP89 quenched the two films, and PET-MAD relaxed them, and then, with every mass set to 25 u, melted the middle of the stack at 5000 K, held it at 3200 K for 4.5 ps, cooled it to 1400 K in 9 ps and then to 100 K, and relaxed it. r²SCAN at 500 eV (PAW, Γ point, dipole correction) then relaxed it for up to 12 steps, towards 0.12 eV/Å. Atoms tagged 0 stayed where the potentials put them, and those tagged 2 moved as one body. The undoped stacks' and crystalline oxides' values were calculated beforehand in the DFT code, with the same PAW files. A threshold shift is the vacuum step of a blank, which is the same stack with a layer of HfO₂, less this stack's.", "check_against_measurements": "This method missed its check: for six elements, differences between mean shifts were 0.32 V off, where 0.25 was allowed and predicting no change gives 0.44. That supports a large change's direction, and not its size. The other quantities are unchecked. No measured shift was compared for Rb. Measured with Ti alone, in other stacks: about +0.25 V for 1 nm of its oxide (Maeng et al., Applied Physics Letters 96, 082905, 2010).", "limits": "There is no silicon channel, gate metal or fixed charge, and the layer was put at the interface by hand. The potentials have no explicit long-range electrostatics. PET-MAD's energies favour large dipoles more than r²SCAN's do, so it probably exaggerates differences between layers. The slab's free faces can set its gap. The melt's height is fixed by an assumed volume for each oxide, which the added thickness mostly repeats.", "note": "This is one small glass. Its step scatters from glass to glass by 0.6 to 1.2 V, depending on the layer, so only the mean of many is a prediction. A state's shares are as the DFT code divides it among the atoms, and another division would give other shares.", "zero_of_the_shifts": "The blank only adds HfO₂ to HfO₂, which should shift nothing, yet its vacuum step lies 0.26 ± 0.05 V from that of the stack with no layer, for an unknown cause. So the zero of these shifts is unsure by about that much, and those from the blank were mostly more negative than the measured ones.", "threshold_shift_of_all_cells_V": {"mean": -1.564, "standard_error": 0.106, "cells": 126, "mean_from_the_stack_with_no_layer": -1.302}, "r2SCAN": {"vacuum_step_hafnia_less_silica_eV": 0.843, "slab_gap_eV": 2.972, "highest_filled_state_shares": {"Si": 0.0, "O": 0.93, "Hf": 0.06, "Rb": 0.01, "Ti": 0.0}, "lowest_empty_state_shares": {"Si": 0.3, "O": 0.67, "Hf": 0.0, "Rb": 0.02, "Ti": 0.01}, "threshold_shift_V": -2.084, "largest_force_left_eV_per_angstrom": 0.308, "dopants": {"Rb": {"effective_coordination_number": 5.17, "oxygen_bond_angstrom": 2.898, "share_of_its_oxygens_on_Si": 0.55, "share_of_its_oxygens_on_Hf": 0.45}, "Ti": {"effective_coordination_number": 4.64, "oxygen_bond_angstrom": 1.901, "share_of_its_oxygens_on_Si": 0.22, "share_of_its_oxygens_on_Hf": 0.67}}, "Si_O_Si_bridges": 46, "oxygens_on_one_Si": 4, "O_O_bonds": 0}, "structure_from_the_learned_potentials": {"cell_angstrom": [10.5, 10.5, 29.0], "elements": "Si Si O O O O Si Si O Si Si Si O O Si O O O O O Si Si Si O Si Si O O Si Si O Si O O O O O Si Si O O O O O O O O O O O Si O Si O O O Si O O O Si O O O O O O O O Si Si O O O O O Hf Hf Hf O O O Hf O O O O O Hf O Hf O Hf O O O O Hf O O Hf O Hf Hf Hf O O Hf Hf O Hf O O O O O Hf O O O O O Hf Hf Hf O Hf O Hf O O O O O O Hf O O O O O Hf O Hf O O Rb Ti O Rb O O Rb O O Rb Ti Rb Rb", "tags": "111011101000100000101010100111110001000011100110010010100101111001100101112111111212122221212121122212221112112222121112212121122211112222221121111111111111111", "positions_angstrom": [[0.188, 0.486, 10.652], [8.168, 0.997, 9.089], [1.86, 5.668, 9.46], [2.651, 1.291, 7.128], [3.112, 2.556, 13.344], [5.799, 8.825, 11.664], [4.272, 8.811, 12.258], [8.625, 1.405, 6.018], [7.554, 6.851, 12.408], [2.862, 2.906, 7.058], [1.826, 6.92, 8.411], [10.411, 3.842, 5.969], [3.681, 7.31, 12.042], [6.499, 3.457, 7.292], [7.624, 4.631, 7.336], [4.256, 3.054, 6.137], [7.015, 5.874, 6.512], [8.949, 10.359, 5.596], [4.213, 9.398, 13.691], [7.37, 8.236, 5.47], [9.292, 0.074, 13.095], [3.783, 0.12, 7.166], [2.886, 4.456, 9.849], [3.461, 9.398, 6.134], [7.32, 8.321, 11.705], [7.291, 8.768, 8.676], [8.755, 1.414, 7.662], [7.795, 4.535, 13.859], [9.925, 2.842, 12.012], [7.851, 3.959, 10.224], [8.971, 1.684, 12.704], [4.023, 5.754, 12.143], [2.096, 7.242, 5.265], [6.136, 8.044, 7.786], [7.091, 1.838, 5.532], [2.691, 5.132, 12.849], [9.135, 4.276, 6.882], [0.604, 6.722, 5.752], [6.324, 7.329, 6.323], [3.176, 3.6, 8.517], [0.214, 2.064, 10.845], [0.13, 10.244, 12.117], [7.622, 2.356, 9.848], [7.843, 4.937, 8.9], [9.776, 2.42, 5.387], [7.689, 8.11, 10.116], [1.768, 8.217, 9.387], [1.421, 3.504, 6.552], [3.222, 7.095, 7.588], [9.211, 4.037, 11.138], [3.409, 7.758, 6.11], [8.639, 8.682, 7.717], [6.964, 5.308, 12.753], [4.869, 7.239, 5.601], [3.37, 9.64, 11.15], [10.0, 7.893, 5.488], [8.78, 8.806, 6.069], [1.464, 0.169, 9.756], [7.026, 10.352, 8.924], [6.781, 4.465, 11.32], [2.194, 3.572, 12.601], [5.343, 5.526, 13.074], [2.291, 3.457, 10.951], [5.224, 0.85, 6.941], [3.758, 9.966, 8.627], [0.56, 3.546, 12.937], [4.165, 5.14, 10.619], [0.204, 5.249, 5.132], [0.657, 6.54, 7.37], [2.635, 9.573, 9.724], [5.748, 2.313, 6.42], [9.291, 0.18, 9.91], [6.147, 4.318, 18.302], [6.098, 2.532, 20.167], [7.835, 2.531, 23.863], [3.126, 0.839, 18.178], [7.408, 6.055, 18.303], [4.738, 4.327, 19.744], [4.712, 7.781, 19.68], [3.399, 7.964, 18.027], [0.914, 10.015, 16.689], [2.585, 6.036, 23.856], [10.022, 7.699, 19.703], [10.277, 2.534, 23.805], [8.623, 7.863, 18.131], [7.837, 6.03, 23.858], [2.579, 9.535, 23.86], [10.231, 7.787, 21.849], [8.982, 7.783, 23.435], [0.879, 7.664, 18.244], [6.395, 9.531, 22.335], [2.466, 6.012, 16.263], [8.983, 0.78, 23.437], [0.475, 1.481, 18.084], [7.508, 4.278, 22.046], [6.138, 0.718, 18.288], [8.84, 9.589, 19.996], [3.729, 0.782, 23.436], [4.981, 0.781, 21.851], [7.51, 0.779, 22.049], [2.16, 2.616, 18.672], [4.982, 7.78, 21.849], [3.729, 7.784, 23.432], [3.731, 4.283, 23.437], [9.957, 0.824, 19.74], [0.919, 4.31, 18.266], [0.855, 2.539, 20.267], [1.146, 6.036, 22.329], [7.385, 9.472, 18.618], [6.125, 6.074, 20.169], [6.395, 6.03, 22.334], [7.509, 7.782, 22.047], [4.981, 4.282, 21.852], [10.232, 0.782, 21.85], [0.881, 9.647, 20.016], [10.278, 6.035, 23.803], [2.222, 5.999, 18.11], [9.583, 10.404, 14.644], [3.61, 9.54, 19.947], [2.259, 7.787, 22.041], [2.26, 0.786, 22.044], [6.138, 9.484, 20.213], [6.394, 2.528, 22.336], [7.246, 2.545, 18.44], [1.143, 9.536, 22.33], [8.772, 2.449, 19.846], [4.654, 0.768, 19.733], [10.273, 9.536, 23.805], [1.146, 2.535, 22.332], [2.584, 2.535, 23.861], [7.048, 2.82, 16.318], [6.13, 7.803, 18.162], [0.78, 6.015, 20.242], [7.744, 5.697, 16.315], [5.02, 9.531, 23.803], [8.982, 4.28, 23.433], [5.026, 2.531, 23.809], [5.028, 6.035, 23.809], [7.83, 9.532, 23.868], [2.26, 4.284, 22.046], [3.614, 6.056, 19.745], [10.017, 4.278, 19.674], [10.232, 4.281, 21.847], [2.104, 9.463, 18.349], [8.661, 0.516, 17.776], [8.691, 4.069, 17.941], [4.442, 3.908, 15.593], [8.322, 3.929, 15.938], [8.196, 9.47, 12.488], [2.136, 0.328, 14.386], [9.747, 2.519, 15.835], [3.589, 2.521, 20.108], [10.207, 7.525, 15.779], [3.436, 4.092, 18.125], [8.83, 5.955, 19.754], [5.199, 1.576, 11.767], [10.028, 0.838, 16.516], [4.707, 7.498, 15.657], [0.152, 6.554, 11.731]]}, "structure_after_r2SCAN": {"cell_angstrom": [10.5, 10.5, 29.0], "elements": "Si Si O O O O Si Si O Si Si Si O O Si O O O O O Si Si Si O Si Si O O Si Si O Si O O O O O Si Si O O O O O O O O O O O Si O Si O O O Si O O O Si O O O O O O O O Si Si O O O O O Hf Hf Hf O O O Hf O O O O O Hf O Hf O Hf O O O O Hf O O Hf O Hf Hf Hf O O Hf Hf O Hf O O O O O Hf O O O O O Hf Hf Hf O Hf O Hf O O O O O O Hf O O O O O Hf O Hf O O Rb Ti O Rb O O Rb O O Rb Ti Rb Rb", "tags": "111011101000100000101010100111110001000011100110010010100101111001100101112111111212122221212121122212221112112222121112212121122211112222221121111111111111111", "positions_angstrom": [[0.147, 0.505, 10.64], [8.148, 1.01, 9.092], [1.81, 5.66, 9.441], [2.651, 1.291, 7.128], [2.996, 2.353, 13.329], [5.608, 8.458, 11.562], [4.168, 8.774, 12.267], [8.625, 1.405, 6.018], [7.582, 6.875, 12.404], [2.862, 2.906, 7.058], [1.826, 6.92, 8.411], [10.411, 3.842, 5.969], [3.382, 7.312, 12.308], [6.499, 3.457, 7.292], [7.624, 4.631, 7.336], [4.256, 3.054, 6.137], [7.015, 5.874, 6.512], [8.949, 10.359, 5.596], [4.258, 9.48, 13.644], [7.37, 8.236, 5.47], [8.996, 0.154, 12.9], [3.783, 0.12, 7.166], [2.85, 4.467, 9.84], [3.461, 9.398, 6.134], [7.195, 8.262, 11.613], [7.291, 8.768, 8.676], [8.755, 1.414, 7.662], [7.646, 4.575, 13.793], [9.868, 2.877, 11.928], [7.822, 3.98, 10.222], [8.802, 1.768, 12.508], [3.906, 5.789, 12.163], [2.096, 7.242, 5.265], [6.136, 8.044, 7.786], [7.091, 1.838, 5.532], [2.714, 4.962, 12.91], [9.135, 4.276, 6.882], [0.604, 6.722, 5.752], [6.324, 7.329, 6.323], [3.176, 3.6, 8.517], [0.16, 2.092, 10.767], [-0.045, 10.305, 12.129], [7.64, 2.384, 9.825], [7.843, 4.937, 8.9], [9.776, 2.42, 5.387], [7.644, 8.037, 10.065], [1.731, 8.25, 9.314], [1.421, 3.504, 6.552], [3.222, 7.095, 7.588], [9.188, 4.116, 11.118], [3.409, 7.758, 6.11], [8.639, 8.682, 7.717], [6.867, 5.381, 12.679], [4.869, 7.239, 5.601], [3.285, 9.552, 11.144], [10.0, 7.893, 5.488], [8.78, 8.806, 6.069], [1.451, 0.183, 9.789], [7.026, 10.352, 8.924], [6.726, 4.536, 11.262], [2.173, 3.422, 12.559], [5.28, 5.647, 13.011], [2.287, 3.438, 10.921], [5.224, 0.85, 6.941], [3.758, 9.966, 8.627], [0.529, 3.475, 12.891], [4.054, 5.274, 10.615], [0.204, 5.249, 5.132], [0.657, 6.54, 7.37], [2.61, 9.578, 9.708], [5.748, 2.313, 6.42], [9.288, 0.166, 9.858], [5.133, 4.508, 17.972], [5.032, 2.737, 19.829], [6.747, 2.745, 23.546], [2.166, 1.061, 17.851], [6.374, 6.274, 18.016], [3.694, 4.544, 19.426], [3.662, 7.992, 19.367], [2.386, 8.177, 17.685], [0.085, 10.185, 16.371], [1.497, 6.249, 23.54], [8.976, 7.904, 19.402], [9.188, 2.748, 23.489], [7.6, 8.065, 17.82], [6.749, 6.243, 23.541], [1.49, 9.748, 23.544], [9.142, 8.0, 21.532], [7.893, 7.996, 23.119], [-0.15, 7.87, 17.95], [5.306, 9.744, 22.019], [1.332, 6.265, 15.885], [7.894, 0.994, 23.121], [-0.467, 1.571, 17.849], [6.419, 4.491, 21.729], [5.147, 0.934, 17.942], [7.758, 9.786, 19.713], [2.64, 0.996, 23.119], [3.892, 0.995, 21.534], [6.422, 0.992, 21.733], [1.143, 2.82, 18.374], [3.893, 7.994, 21.532], [2.64, 7.997, 23.116], [2.643, 4.497, 23.121], [8.908, 0.995, 19.458], [-0.108, 4.511, 17.95], [-0.206, 2.765, 19.946], [0.057, 6.249, 22.013], [6.361, 9.675, 18.308], [5.059, 6.277, 19.836], [5.307, 6.243, 22.018], [6.42, 7.996, 21.731], [3.892, 4.495, 21.536], [9.144, 0.996, 21.533], [-0.194, 9.82, 19.724], [9.189, 6.248, 23.486], [1.166, 6.203, 17.762], [8.878, 10.516, 14.461], [2.552, 9.755, 19.641], [1.17, 8.0, 21.725], [1.172, 0.999, 21.728], [5.065, 9.713, 19.872], [5.306, 2.742, 22.019], [6.222, 2.742, 18.143], [0.054, 9.749, 22.014], [7.712, 2.608, 19.526], [3.629, 0.978, 19.41], [9.184, 9.749, 23.488], [0.057, 2.748, 22.016], [1.495, 2.748, 23.545], [6.19, 2.979, 15.979], [5.108, 7.998, 17.854], [-0.277, 6.215, 19.912], [6.734, 5.851, 16.036], [3.931, 9.744, 23.486], [7.894, 4.493, 23.116], [3.937, 2.744, 23.493], [3.939, 6.248, 23.492], [6.742, 9.745, 23.552], [1.171, 4.498, 21.729], [2.556, 6.271, 19.399], [9.005, 4.488, 19.389], [9.143, 4.494, 21.531], [1.085, 9.651, 18.082], [7.715, 0.625, 17.429], [7.726, 4.244, 17.676], [3.666, 4.146, 15.492], [7.525, 4.112, 15.765], [7.921, 9.583, 12.237], [1.966, 0.232, 14.523], [8.91, 2.657, 15.616], [2.536, 2.74, 19.803], [9.105, 7.755, 15.523], [2.41, 4.31, 17.791], [7.777, 6.156, 19.448], [5.686, 1.44, 13.665], [9.164, 0.985, 16.263], [3.842, 7.49, 15.46], [0.318, 6.426, 12.588]]}, "run_times": ["melt and quench of 2 cells with the learned potential PET-MAD, 64 runs (159 atoms): 2,963 to 5,869 s each on 4 vCPUs (AMD EPYC, Intel Xeon).", "r²SCAN relaxation, 126 runs (159 atoms): 98 to 1,283 s each on 16 vCPUs (AMD EPYC, Intel Xeon).", "HSE06 single point, 4 runs (159 atoms): 597 to 708 s each on 16 vCPUs (AMD EPYC)."]}